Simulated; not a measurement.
{"formula": "Na2ZnV2O7", "space_group": "P-42_1m", "property": "surface energy and band edges", "of": {"face": "(1 0 1)", "termination": "O (out of 3 O), with Na at 0.29 Å, 2 O (out of 3 O) at 1.23 Å and V at 1.41 Å beneath it as cut"}, "method": {"name": "r²SCAN on a slab, with HSE06 for the band edges that are marked so", "program": "dft", "known_error": "In our tests on ten faces, ionisation energies were on average 0.4 eV off in HSE06 and 0.8 in r²SCAN, and up to 1.1 and 1.7 too low (MgO), and seven faces' affinities 0.3 and 0.4 eV off on average, and up to 0.9 and 1.2; the surface energy is untested."}, "notes": ["The band edges are the crystal's own, and leave out the face's states in the gap.", "The cut isn't flat, but goes round some atoms.", "The cut breaks 17.5 Na–O (2.46 to 2.96 Å) and 2.5 Zn–O (1.93 Å) bonds per nm², for the two new faces together.", "The slab is bare and stoichiometric. A learned potential (PET-OMat) chose its cut and starting positions, from which r²SCAN relaxed it, with its middle held. A reconstruction may have been missed.", "The remaining notes are on the crystal's structure and ground state.", "In a chromate or an alkali metal's vanadate, the gap in r²SCAN can be too wide, as four were by 15 to 23% in our tests."], "values": {"surface_energy_J_per_m2": 0.41, "ionisation_energy_eV": 7.23, "electron_affinity_eV": 3.65, "ionisation_energy_hse06_eV": 8.09, "electron_affinity_hse06_eV": 3.18, "gap_at_face_eV": 3.17, "filled_surface_states_above_valence_top_eV": 0.41, "tensile_surface_stress_averaged_over_directions_N_per_m": 0.1, "outer_atoms_move_out_from_slab_middle_A": {"O": 0.0}}, "structure": {"cell": {"a": 8.248, "c": 5.062}, "sites": [["Na", "4e", 0.1639, 0.6639, 0.4915], ["Zn", "2a", 0, 0, 0], ["V", "4e", 0.3548, 0.8548, 0.0776], ["O", "2c", 0, 0.5, 0.7975], ["O", "4e", 0.3526, 0.8526, 0.7527], ["O", "8f", 0.0954, 0.171, 0.7924]], "relaxed_in": "r²SCAN", "starting_structure": "a calculated one from the Materials Project", "slab": {"atoms": 120, "thickness_A": 21.6, "surface_cell": {"a": 8.25, "b": 9.68, "gamma": 90.0}}}, "ground_state": {"method": "r²SCAN", "program": "dft", "energy_above_hull_meV_per_atom": 12, "magnetic_order": "none"}, "notes_on_the_results": {"notes": ["Another cut of this face gives 0.43 J/m²."]}, "run_times": {"this_property": ["The learned potential PET-OMat, first guess at the structure, which DFT may not use (24 atoms): 15 s on 4 vCPUs (AMD EPYC).", "The learned potential PET-OMat, screening and relaxations of candidate slabs, 3 runs (at most 128 atoms): from 2.8 min (1 face) to 14 min (12 faces) on 16 vCPUs, summing to 21 min.", "r²SCAN relaxation in a fixed cell (72 atoms, 4 k-points, cell with vacuum, 6 steps): 34 s on 4 vCPUs (AMD EPYC 9R45).", "r²SCAN relaxation in a fixed cell, 7 runs (cell with vacuum): from 24 s (96 atoms, 4 k-points, 7 steps) to 2.2 min (48 atoms, 8 k-points, 11 steps) on 16 vCPUs, summing to 7.5 min.", "r²SCAN single point, 6 runs: from 15 s (24 atoms, 54 k-points) to 64 s (72 atoms, 9 k-points, cell with vacuum) on 4 vCPUs, summing to 3.9 min.", "r²SCAN single point, 9 runs (cell with vacuum): from 14 s (96 atoms, 9 k-points) to 63 s (120 atoms, 9 k-points) on 16 vCPUs, summing to 3.9 min.", "r²SCAN single point with band energies, 4 runs (cell with vacuum): from 70 s (96 atoms, 9 k-points, bands at 10 k-points) to 4.7 min (120 atoms, 9 k-points, bands at 14 k-points) on 16 vCPUs, summing to 8.7 min.", "r²SCAN single point with band energies, 2 runs (24 atoms, bands at 1 k-point): 9 s (16 k-points) and 13 s (36 k-points) on 4 vCPUs (Intel Xeon).", "HSE06 single point with band energies (24 atoms, 16 k-points, bands at 1 k-point): 33 s on 16 vCPUs (AMD EPYC).", "HSE06 single point, 4 runs (cell with vacuum): from 63 s (48 atoms, 6 k-points) to 3.6 min (72 atoms, 4 k-points) on 16 vCPUs, summing to 8.6 min.", "Together these used 14 vCPU-hours.", "These runs were for 4 cuts of its faces together."]}}